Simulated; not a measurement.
{"formula": "C", "crystal": "diamond", "space_group": "Fd-3m", "property": "how much a point defect lowers the lattice thermal conductivity", "of": {"defect": "Ca on C's site", "site": "8a (0.125, 0.125, 0.125)", "charge": 0, "unpaired_electrons": 0, "guest's_distance_from_that_site_in_r²SCAN_Å": 0.46, "masses_amu": {"Ca": 40.1, "C": 12.0}, "1e20_per_cm3_as_percent_of_the_atoms": 0.056}, "series": ["Defects on C's site in diamond, at a charge of 0, as scatterers of heat", "Ca on C's site in diamond, at each charge, as a scatterer of heat", "Ca on C's site in different crystals, at a charge of 0, as a scatterer of heat"], "method": {"programs": "VASP 6.6.1 for the forces, phono3py 4.13 for three-phonon scattering and the Boltzmann equation, FourPhonon 1.3 for four-phonon scattering, and our own scripts for the sum over the three lowest branches, isotope scattering (by Tamura's formula), relaxations, force constants and T-matrix", "steps": ["The defect's spin and starting structure were taken from a separate search of ours in VASP, among several structures.", "It was relaxed in r²SCAN in supercells of 64 and 216 sites, and from r²SCAN's structure in HSE06 and in PBEsol in 64, each at that method's own lattice constants. Since one k-point can distort a defect in the small supercell, r²SCAN relaxed it there with 4 symmetric ones, and the force that one alone then leaves was taken out of the other two methods' relaxations. Its distances and stretching constants are given for the large supercell in r²SCAN, and for the small one in the other two.", "In each of those, force constants were calculated for the guest and its first neighbours, and for any far-moved or spin-bearing atoms and their neighbours, by moves of ±0.02 Å, with symmetry used for equivalent atoms. In r²SCAN's small supercell that was done for the nearest 19 atoms, out to about the second neighbours, and every method takes the outer ones' part from there. HSE06 and PBEsol take the change from the small supercell to the large one from r²SCAN. Further out, to about 7 Å, the change in the force constants comes from the defect's strain and the pure crystal's third-order constants.", "Each phonon's rate of scattering is the T-matrix's, which holds to all orders for one defect in an endless crystal (after Mingo and others, 2010). It's averaged over the defect's orientations, multiplied by the concentration, and added to the phonon's other rates. A rate that is given for a frequency is a weighted mean over the phonons within about 12% of it, each scaled to it as the fourth power (or within about 20% and as the square, for the pure crystal's). So near a sharp resonance it can be far from the rate at that very frequency. Mass and bonds interfere, so their separate parts don't add up to the whole. A resonance here is a frequency at which one scattering channel's phase shift rises through an odd multiple of π/2, where that channel scatters as strongly as it can. It may be sharp or very broad, and is counted only if the shift goes on by at least 0.1π before it falls back. The shifts are found with the crystal's spectrum smoothed over about 0.2% of its highest frequency, so a resonance that needs a sharper feature of that spectrum, such as a flat band's edge, isn't counted. In 200 tests on coarser grids of frequencies and wavevectors, 96% gave the same result within 3%. In the others the lowest resonance moved by up to 60%, or was found on only one grid.", "The pure crystal was relaxed in each method, at 0 K and with no thermal expansion. HSE06's was relaxed in r²SCAN with the hybrid's change in the forces and stress added, as found in a supercell of 64 atoms.", "Its harmonic force constants come from moving each atom by ±0.02 Å, in r²SCAN in a supercell of 216 atoms. HSE06's and PBEsol's are those, plus the method's own difference from r²SCAN in 64 atoms. Each supercell has one k-point, away from Γ, and a cutoff of 420 eV.", "Its third- and fourth-order constants were fitted to the forces in small, randomly shaken supercells, in r²SCAN and in PBEsol. HSE06 has no fit of its own. It takes r²SCAN's, with the third order multiplied by 1.06, the ratio of the two methods' cubic forces in one shaken supercell.", "The conductivity is the lattice's alone, with three-phonon, four-phonon and natural isotope scattering, and is a mean over directions unless one is named. Relaxation times were summed over a mesh of 29,791 wavevectors, except in the three lowest branches, which our own script summed over 6,000 distinct ones that crowd towards Γ. There the three- and four-phonon rates are interpolated, with the three-phonon ones near Γ calculated on meshes two and four times as fine. For longer waves than were calculated, both are taken to fall as the square of the frequency. What the full solution of the Boltzmann equation adds to the relaxation times' result was taken from a mesh of 9,261 wavevectors, and the tunnelling between branches was added."], "known_error": "This method missed our pass mark against measurements at 300 K. For 11 impurities that give few free carriers, r²SCAN's added thermal resistivity is typically off by a factor of 1.6, either way, where the mark was 1.5. The worst three are off by 2.5 to 3, and the conductivity itself typically by 22%. Of 21 pairs of their samples that differ clearly, 15 are in the right order. A twelfth impurity gave no result. The change in the force constants is cut off beyond the nearest atoms, in every method alike. Against r²SCAN's own forces for a frozen sound wave, on ten dopants, that put the bonds' part of the scattering off by about 10% in the middle of the acoustic band, and by a typical factor of 1.5 (2.7 at worst) at the lowest frequencies tested, either way. Against published calculations of 12 defects, r²SCAN's added resistivity is within 40% for nine. For three shallow dopants it's about two to four times smaller than theirs, which we haven't explained."}, "results": {"r²SCAN": {"mean_conductivity_at_300_K_W_per_m_K": {"pure": 2250, "1e17 per cm³": 2230, "1e18 per cm³": 2050, "1e19 per cm³": 1300, "1e20 per cm³": 463, "1e21 per cm³": 153}, "defects_per_cm3_that_lower_it_by": {"a tenth": 1.1e+18, "half": 1.5e+19}, "with_1e20_defects_per_cm3": {"fall_at_300_K_percent": 79, "added_thermal_resistivity_at_300_K_m_K_per_kW": 1.7, "conductivity_at_300_K_with_part_of_the_scattering_W_per_m_K": {"the change of mass alone": 741, "the change of the bonds alone": 541}, "other_conductivities_W_per_m_K": {"at 200 K": {"pure": 4770, "with_defects": 832}, "at 400 K": {"pure": 1540, "with_defects": 392}, "at 600 K": {"pure": 964, "with_defects": 345}, "with boundaries that limit free paths to 20 nm, at 300 K": {"pure": 77.9, "with_defects": 58.2}, "with boundaries that limit free paths to 100 nm, at 300 K": {"pure": 314, "with_defects": 141}, "with boundaries that limit free paths to 1000 nm, at 300 K": {"pure": 1220, "with_defects": 246}}, "below_which_half_of_the_heat_is_carried_by_relaxation_times_at_300_K": {"frequency_THz": {"pure": 14}, "free_path_nm": {"pure": 500}}, "mean_scattering_rates_of_phonons_at_300_K_per_ns": {"4 THz": {"by_the_defects": 1.6, "by_their_mass_alone": 0.27, "by_their_bonds_alone": 0.99, "in_the_pure_crystal": 4.3}, "6 THz": {"by_the_defects": 110, "by_their_mass_alone": 1.7, "by_their_bonds_alone": 6.3, "in_the_pure_crystal": 8.7}, "8 THz": {"by_the_defects": 180, "by_their_mass_alone": 8.1, "by_their_bonds_alone": 31, "in_the_pure_crystal": 13}, "12 THz": {"by_the_defects": 130, "by_their_mass_alone": 160, "by_their_bonds_alone": 210, "in_the_pure_crystal": 19}, "16 THz": {"by_the_defects": 160, "by_their_mass_alone": 130, "by_their_bonds_alone": 190, "in_the_pure_crystal": 21}, "24 THz": {"by_the_defects": 150, "by_their_mass_alone": 70, "by_their_bonds_alone": 140, "in_the_pure_crystal": 40}}}, "lowest_resonance": {"frequency_THz": 6.4}, "the_guest's_neighbours": [{"to": "2 C", "distance_Å": 1.84, "stretching_constant_eV_per_Å2": 25.5}, {"to": "2 C", "distance_Å": 2.06, "stretching_constant_eV_per_Å2": 18.1}], "C's_neighbours_in_the_pure_crystal": [{"to": "4 C", "distance_Å": 1.54, "stretching_constant_eV_per_Å2": 13.8}], "principal_stiffnesses_against_moving_that_atom_alone_eV_per_Å2": {"Ca": [20.2, 30.3, 60.7], "C in the pure crystal": [46.2, 46.2, 46.2]}}, "HSE06": {"mean_conductivity_at_300_K_W_per_m_K": {"pure": 2510, "1e17 per cm³": 2480, "1e18 per cm³": 2270, "1e19 per cm³": 1430, "1e20 per cm³": 523, "1e21 per cm³": 174}, "defects_per_cm3_that_lower_it_by": {"a tenth": 1e+18, "half": 1.4e+19}, "with_1e20_defects_per_cm3": {"fall_at_300_K_percent": 79, "added_thermal_resistivity_at_300_K_m_K_per_kW": 1.5, "conductivity_at_300_K_with_part_of_the_scattering_W_per_m_K": {"the change of mass alone": 833, "the change of the bonds alone": 624}, "other_conductivities_W_per_m_K": {"at 200 K": {"pure": 5440, "with_defects": 957}, "at 400 K": {"pure": 1700, "with_defects": 434}, "at 600 K": {"pure": 1060, "with_defects": 379}, "with boundaries that limit free paths to 20 nm, at 300 K": {"pure": 79.3, "with_defects": 59.6}, "with boundaries that limit free paths to 100 nm, at 300 K": {"pure": 323, "with_defects": 146}, "with boundaries that limit free paths to 1000 nm, at 300 K": {"pure": 1300, "with_defects": 259}}, "below_which_half_of_the_heat_is_carried_by_relaxation_times_at_300_K": {"frequency_THz": {"pure": 14}, "free_path_nm": {"pure": 580}}, "mean_scattering_rates_of_phonons_at_300_K_per_ns": {"4 THz": {"by_the_defects": 1.3, "by_their_mass_alone": 0.25, "by_their_bonds_alone": 0.83, "in_the_pure_crystal": 3.3}, "6 THz": {"by_the_defects": 24, "by_their_mass_alone": 1.6, "by_their_bonds_alone": 5.1, "in_the_pure_crystal": 6.9}, "8 THz": {"by_the_defects": 140, "by_their_mass_alone": 7.5, "by_their_bonds_alone": 24, "in_the_pure_crystal": 11}, "12 THz": {"by_the_defects": 150, "by_their_mass_alone": 140, "by_their_bonds_alone": 240, "in_the_pure_crystal": 17}, "16 THz": {"by_the_defects": 160, "by_their_mass_alone": 130, "by_their_bonds_alone": 210, "in_the_pure_crystal": 19}, "24 THz": {"by_the_defects": 140, "by_their_mass_alone": 69, "by_their_bonds_alone": 140, "in_the_pure_crystal": 38}}}, "lowest_resonance": {"frequency_THz": 6.9}, "the_guest's_neighbours": [{"to": "2 C", "distance_Å": 1.81, "stretching_constant_eV_per_Å2": 27.5}, {"to": "2 C", "distance_Å": 2.05, "stretching_constant_eV_per_Å2": 19.3}], "C's_neighbours_in_the_pure_crystal": [{"to": "4 C", "distance_Å": 1.53, "stretching_constant_eV_per_Å2": 15.6}], "principal_stiffnesses_against_moving_that_atom_alone_eV_per_Å2": {"Ca": [21.2, 33.0, 65.1], "C in the pure crystal": [48.9, 48.9, 48.9]}}, "PBEsol": {"mean_conductivity_at_300_K_W_per_m_K": {"pure": 2220, "1e17 per cm³": 2200, "1e18 per cm³": 2030, "1e19 per cm³": 1310, "1e20 per cm³": 459, "1e21 per cm³": 147}, "defects_per_cm3_that_lower_it_by": {"a tenth": 1.2e+18, "half": 1.6e+19}, "with_1e20_defects_per_cm3": {"fall_at_300_K_percent": 79, "added_thermal_resistivity_at_300_K_m_K_per_kW": 1.7, "conductivity_at_300_K_with_part_of_the_scattering_W_per_m_K": {"the change of mass alone": 751, "the change of the bonds alone": 540}, "other_conductivities_W_per_m_K": {"at 200 K": {"pure": 4770, "with_defects": 805}, "at 400 K": {"pure": 1510, "with_defects": 395}, "at 600 K": {"pure": 934, "with_defects": 348}, "with boundaries that limit free paths to 20 nm, at 300 K": {"pure": 79.5, "with_defects": 59.8}, "with boundaries that limit free paths to 100 nm, at 300 K": {"pure": 319, "with_defects": 146}, "with boundaries that limit free paths to 1000 nm, at 300 K": {"pure": 1210, "with_defects": 253}}, "below_which_half_of_the_heat_is_carried_by_relaxation_times_at_300_K": {"frequency_THz": {"pure": 14}, "free_path_nm": {"pure": 490}}, "mean_scattering_rates_of_phonons_at_300_K_per_ns": {"4 THz": {"by_the_defects": 2.2, "by_their_mass_alone": 0.29, "by_their_bonds_alone": 1.1, "in_the_pure_crystal": 4.1}, "6 THz": {"by_the_defects": 45, "by_their_mass_alone": 1.9, "by_their_bonds_alone": 7.0, "in_the_pure_crystal": 8.2}, "8 THz": {"by_the_defects": 220, "by_their_mass_alone": 9.0, "by_their_bonds_alone": 120, "in_the_pure_crystal": 13}, "12 THz": {"by_the_defects": 130, "by_their_mass_alone": 170, "by_their_bonds_alone": 200, "in_the_pure_crystal": 19}, "16 THz": {"by_the_defects": 160, "by_their_mass_alone": 110, "by_their_bonds_alone": 180, "in_the_pure_crystal": 22}, "24 THz": {"by_the_defects": 140, "by_their_mass_alone": 71, "by_their_bonds_alone": 130, "in_the_pure_crystal": 42}}}, "lowest_resonance": {"frequency_THz": 5.3}, "the_guest's_neighbours": [{"to": "2 C", "distance_Å": 1.84, "stretching_constant_eV_per_Å2": 25.0}, {"to": "2 C", "distance_Å": 2.05, "stretching_constant_eV_per_Å2": 19.1}], "C's_neighbours_in_the_pure_crystal": [{"to": "4 C", "distance_Å": 1.54, "stretching_constant_eV_per_Å2": 14.2}], "principal_stiffnesses_against_moving_that_atom_alone_eV_per_Å2": {"Ca": [17.8, 28.7, 57.8], "C in the pure crystal": [45.1, 45.1, 45.1]}}}, "agreement": "At 300 K, 1e20 of these defects per cm³ lower the mean conductivity by 79% in r²SCAN, 79% in HSE06 and 79% in PBEsol. So the methods agree closely on the added resistivity, whose largest value is 1.14 times the smallest. Beside that of the C that it replaces, the guest's mean stiffness is 20% lower in r²SCAN, 19% lower in HSE06 and 23% lower in PBEsol. In every method the change of the bonds alone scatters more than that of mass. The lowest resonance is at 6.4 THz in r²SCAN, 6.9 THz in HSE06 and 5.3 THz in PBEsol.", "structure": {"host": {"cell_in_Å": {"r²SCAN": {"a": 3.561}, "HSE06": {"a": 3.543}, "PBEsol": {"a": 3.555}}, "sites_in_r²SCAN": [["C", "8a", 0.125, 0.125, 0.125]], "origin_choice": 2, "starting_structure": "a measured one from the Crystallography Open Database"}, "the_guest's_place_in_r²SCAN_as_fractions_of_the_cell": [0.996, 0.125, 0.125], "nearby_atoms_in_r²SCAN_in_Å_from_the_guest_with_x_along_a_and_y_in_the_plane_of_a_and_b": [["Ca", 0.0, 0.0, 0.0], ["C", -0.65, 1.22, 1.22], ["C", -0.65, -1.22, -1.22], ["C", 1.5, -1.01, 1.01], ["C", 1.5, 1.01, -1.01], ["C", -1.36, -1.85, -0.05], ["C", -1.36, 0.05, 1.85], ["C", -1.36, -0.05, -1.85], ["C", -1.36, 1.85, 0.05], ["C", -2.22, -0.88, 0.88], ["C", -2.22, 0.88, -0.88], ["C", 0.5, 1.79, -1.79], ["C", 0.5, -1.79, 1.79], ["C", 0.47, 1.86, 1.86], ["C", 0.47, -1.86, -1.86]]}, "notes": {"on all the methods": ["These values are for this defect alone, spread at random, with no clusters or precipitates. The higher concentrations may be far more than the crystal can dissolve.", "Spin–orbit coupling is left out.", "In r²SCAN, the added resistivity at 1e20 per cm³ changes by 1.1% without the finest mesh of wavevectors, by relaxation times, and by 2.1% if the second neighbours' own force constants come from the strain alone.", "The pure crystal's own force constants and scattering rates were calculated once beforehand, in 65 core-hours, which the runs below leave out."], "on r²SCAN": ["Its highest filled level lies only 0.22 eV below the lowest empty one of that spin. The force constants are sensitive to that gap, and phonons may also scatter by exciting the electrons, which is left out.", "Left free, it lost some of the symmetry of r²SCAN's structure in the small supercell, but gained only 3 meV by that. The single k-point lacks that symmetry too and is the likely cause, so it was relaxed again with the symmetry held, and that is the structure used."], "on HSE06": ["Left free, it lost some of the symmetry of r²SCAN's structure in the small supercell, but gained only 2 meV by that. The single k-point lacks that symmetry too and is the likely cause, so it was relaxed again with the symmetry held, and that is the structure used."], "on PBEsol": ["Force constants that should be equal differ from their mean by up to 1.38 eV/Å², or 3.1% of a host atom's stiffness, so they are rough.", "Its highest filled level lies only 0.17 eV below the lowest empty one of that spin. The force constants are sensitive to that gap, and phonons may also scatter by exciting the electrons, which is left out.", "Left free, it lost some of the symmetry of r²SCAN's structure in the small supercell, but gained only 4 meV by that. The single k-point lacks that symmetry too and is the likely cause, so it was relaxed again with the symmetry held, and that is the structure used."]}, "run_times": ["r²SCAN relaxation in VASP (64 atoms): 234 s on 32 vCPUs (AMD EPYC).", "r²SCAN relaxation in VASP, 3 runs (64 to 216 atoms): 45 to 762 s each on 16 vCPUs (AMD EPYC, Intel Xeon).", "r²SCAN force constants in VASP, 8 runs (64 to 216 atoms): 769 to 2,193 s each on 16 vCPUs (AMD EPYC, Intel Xeon).", "the change in the force constants, and the supercell's stability, 8 runs: 1 to 2 s each on 4 vCPUs (AMD EPYC, Intel Xeon).", "the T-matrix, and the Boltzmann equation in phono3py, 3 runs: 307 to 460 s each on 16 vCPUs (AMD EPYC, Intel Xeon).", "the scattering's phase shifts, for any resonances, 3 runs: 90 to 99 s each on 16 vCPUs (AMD EPYC, Intel Xeon).", "HSE06 relaxation in VASP, 2 runs (64 atoms): 192 to 275 s each on 16 vCPUs (AMD EPYC, Intel Xeon).", "HSE06 force constants in VASP, 2 runs (64 atoms): 1,180 to 1,906 s each on 16 vCPUs (AMD EPYC, Intel Xeon).", "PBEsol relaxation in VASP, 2 runs (64 atoms): 52 to 117 s each on 16 vCPUs (AMD EPYC, Intel Xeon).", "PBEsol force constants in VASP, 2 runs (64 atoms): 316 to 346 s each on 16 vCPUs (AMD EPYC)."]}